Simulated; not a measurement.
{"property": "capture of carriers at a defect's level", "host": "rutile GeO₂", "formula": "GeO2", "space_group": "P4_2/mnm", "defect": "Cu on a site of Ge", "symbol": "Cu_Ge", "level": "(-1/-2)", "series": ["Capture at the levels of Cu_Ge in rutile GeO₂", "Capture at the (-1/-2) level of Cu_Ge in rutile GeO₂, alone and with a neighbouring defect", "Capture at the (-1/-2) level of defects on a site of Ge in rutile GeO₂", "Capture at the (-1/-2) level of Cu on a cation's site, in several hosts"], "method": "Every value is calculated by DFT, and not measured, in our plane-wave PAW DFT code. Each is under its method's name: the screened hybrid HSE06; DD-r²SCAN, which is r²SCAN with a share of 1/ε∞ = 0.249 of unscreened exact exchange; the middle-range hybrid HISS; or plain r²SCAN, whose gap is too narrow. The cell has 144 sites, on r²SCAN's lattice, with one mean-value k-point and smooth cutoffs centred on 510 eV (HSE06 and HISS) and 540 eV (DD-r²SCAN and r²SCAN). Each charge's start came from a search of many sites, shapes and spins in r²SCAN and HSE06. HSE06 relaxed those starts. To find two states that a downhill path joins, one charge's structure is then given the other charge and relaxed. Each method relaxed both states at those spins, and followed each along the line through the minima, with closed shells kept unpolarised. Lower electronic states were searched for at both minima's structures, and not at the other points. The points take a looser SCF tolerance than the default, which moved a test's energy by under 0.2 meV. Where the carrier leaves its orbital on the defect, the difference of the two curves is extended as a straight line. Levels have Kumagai and Oba's correction (Phys. Rev. B 89, 195205), and count from that method's own band edges. The ions beyond the cell are added, as a second vibration that a point charge displaces, to the relaxation energies, Huang–Rhys factors, light, barriers and cross-sections. Cross-sections follow Alkauskas, Yan and Van de Walle (Phys. Rev. B 90, 075202), on each method's anharmonic curves. All take HSE06's electron–phonon coupling with the bands within 26 meV of the edge, uncorrected for the cell's charge, and a point charge's Sommerfeld factor at HSE06's harmonic mean mass. That analysis is by our own code. There is no spin–orbit coupling, dispersion term, vibrational entropy or narrowing of the gap by vibrations.", "lab_check": {"result": "This kind missed most of the marks that were set before it was compared with measurements. Only its levels passed. The figures are HSE06's, mostly for Si, Ge and GaN, and no gate oxide or silicon nitride was checked.", "levels": "Passed in HSE06 and DD-r²SCAN, and missed in the other two. 55 of 57 were found, and missed by 0.13 eV on average (10% of the gap), and by up to 0.67. DD-r²SCAN's missed by 0.13, HISS's by 0.18 and r²SCAN's by 0.28. Differences within a host missed by 0.14 eV, which is 90% of their mean size, though those over 0.2 eV had the right sign in 93% of pairs. The only three in oxides (Ga₂O₃ and ZnO) were all about 0.4 eV too shallow (34 to 71% of their depth). HSE06's gaps of GaN and AlN are 8% too narrow, and the other hybrids' 5 to 16% too wide. Oxides' gaps may be further off.", "relaxation_energies": "Missed. 20 were too large by 0.17 eV on average (53% of the measured mean), as an offset and not a factor, and the other hybrids' were larger still. In GaN about 0.07 eV of that comes from how the measured ones are defined. Changes within a host were good to 28%, and those over 0.1 eV had the right sign in 96% of pairs. Ten phonon energies were 37% too low, largely as they leave out the ions beyond the cell.", "light": "Missed. All 16 energies were too low, by 0.45 eV on average (17%; DD-r²SCAN's missed by 12% and HISS's by 11%) and by up to 1.3 in ZnO, though changes over 0.2 eV within a host all had the right sign. Ten widths in GaN were within 11% on average, but their order was unreliable.", "cross_sections": "Missed badly. 30 of 44 got a value. The 16 that release under three times their relaxation energy were off by a median factor of 10, and by up to 10⁵. The other 14 were off by a median factor of about 6,000, and by up to 10¹⁰ or more, nearly all too low, as were all 7 at attractive centres.", "barriers": "Missed. The cross-sections' own had a value for only 11, which missed by 0.02 eV on average, or as much as their size. Of the 16 classical barriers on the curves, 8 were under 0.1 eV, and the rest were 0.12 to 2.3 eV. So a high barrier or a small cross-section here doesn't show that the real capture is slow."}, "known_error": "A random sample, of 69 levels of 25 defects, was repeated in HSE06 in a cell about twice as large, at one k-point. In gaps over 2 eV the levels moved by 0.3% of the gap on average, the relaxation energies by 1.5% of their mean and the barriers by 5% of theirs. In narrower gaps those were 1.3%, 7% and 27%, the last mostly in a few cases. Cross-sections typically moved under twofold, but at worst by over 10⁵ (in Ge). By the later, fuller set of those repeats, about one in nine distances between the minima, and one in seven Huang–Rhys factors, moved by 10% or more. Searching 26 crossings in all coordinates changed their barriers by about 20% of their mean, and lowered 5 by over 0.1 eV. In a small cell, VASP's HSE06 repeated 172 sums of the two relaxation energies to 0.3% of their mean in the wider gaps, and to 0.5% in the narrower. In one more it ended in another electronic state, and was 55% higher. A barrier that rests on an extended curve is rough. Searching 47 defects again, with three times the random moves, found a state that was over 0.1 eV lower at 5 of their 154 stable charges (3%), all in oxides.", "definitions": "Q is the mass-weighted distance along the straight line from the higher charge's minimum (x = 0) to the lower's (x = 1). A charge's relaxation energy is its energy at the other's structure above its own minimum. Its phonon energy is from the cell's curvature along Q about that minimum, and its Huang–Rhys factor counts the phonons in its relaxation. A barrier on the curves is the least classical energy at which the two states meet, with the carrier at its band's edge. Tunnelling or a crossing off the line can make a real activation energy far lower, and a repulsive centre's field adds to it. Marcus's is (released − λ)²/4λ, for the mean relaxation energy λ, where the two are within twofold. A capture is inverted if it releases more than the final charge's relaxation energy. Light's energies are vertical ones, between the level and that band's edge. They're given where they lie in the gap and both charges keep the carrier on the defect, and don't show that it glows. A width is at half height, for a Gaussian. It takes one vibration along the line for all those in the cell, and so is narrower than they would give wherever soft and stiff ones both take part. A cross-section is for direct capture by many phonons alone, into one final structure, and is the coefficient over √(3kT/m), with the density-of-states mass. It leaves out capture through excited or hydrogen-like states, other vibrations, Auger capture and light, so a real one can be far larger. The carrier is taken to be in its band, though many oxides trap holes by themselves. A host's atom between the sites, with an empty site beside it, has sometimes just swung aside by about 1 Å, with its bonds whole. A small v is a vacancy.", "band_gap_eV": {"HSE06": 3.77, "DD-r²SCAN": 5.0, "HISS": 5.04, "r²SCAN": 2.5}, "level_above_valence_band_eV": {"HSE06": 2.47, "DD-r²SCAN": 3.06, "HISS": 2.76, "r²SCAN": 2.13}, "distance_between_the_minima_u½Å": {"HSE06": 1.08, "DD-r²SCAN": 1.13, "HISS": 1.14, "r²SCAN": 1.02}, "longest_move_of_an_atom_Å": {"HSE06": 0.1, "DD-r²SCAN": 0.09, "HISS": 0.1, "r²SCAN": 0.08}, "part_of_each_relaxation_energy_from_ions_beyond_the_cell_eV": 0.32, "states": [{"charge": -1, "net_spin_μB": 2, "structure_in_HSE06": "One Cu lies on a 6-fold site of Ge, with 6 O at 1.94 to 1.96 Å.", "relaxation_energy_eV": {"HSE06": 0.85, "DD-r²SCAN": 0.92, "HISS": 0.94, "r²SCAN": 0.75}, "phonon_energy_meV": {"HSE06": 62, "DD-r²SCAN": 64, "HISS": 64, "r²SCAN": 59}, "Huang_Rhys_factor": {"HSE06": 12.0, "DD-r²SCAN": 13.0, "HISS": 13.0, "r²SCAN": 11.0}}, {"charge": -2, "net_spin_μB": 1, "structure_in_HSE06": "One Cu lies on a 6-fold site of Ge, with 6 O at 1.95 to 2.06 Å.", "relaxation_energy_eV": {"HSE06": 0.88, "DD-r²SCAN": 0.95, "HISS": 0.98, "r²SCAN": 0.75}, "phonon_energy_meV": {"HSE06": 63, "DD-r²SCAN": 64, "HISS": 65, "r²SCAN": 59}, "Huang_Rhys_factor": {"HSE06": 12.0, "DD-r²SCAN": 13.0, "HISS": 14.0, "r²SCAN": 11.0}}], "electron_capture": {"reaction": "Cu_Ge(-1) + e⁻ → Cu_Ge(-2)", "centre": "repulsive", "energy_released_eV": {"HSE06": 1.3, "DD-r²SCAN": 1.94, "HISS": 2.28, "r²SCAN": 0.37}, "barrier_rests_on_an_extended_curve_in": "DD-r²SCAN and HISS", "barrier_on_the_curves_eV": {"HSE06": 0.05, "r²SCAN": 0.05}, "Marcus's_barrier_eV": {"HSE06": 0.06, "DD-r²SCAN": 0.27, "HISS": 0.45, "r²SCAN": 0.05}, "emitted_light_eV": {"HSE06": 0.43, "DD-r²SCAN": 0.99, "HISS": 1.3}, "its_width_at_0_K_eV": {"DD-r²SCAN": 0.62, "HISS": 0.63}, "absorbed_light_that_frees_the_carrier_eV": {"HSE06": 2.15, "DD-r²SCAN": 2.86, "HISS": 3.22, "r²SCAN": 1.12}, "direct_multiphonon_cross_section_at_300_K_cm²": {"HSE06": 9.6e-18, "DD-r²SCAN": 2.9e-19, "HISS": 1.1e-20, "r²SCAN": 4.7e-18}, "its_range_among_the_hybrids_in_decades": 2.9, "in_HSE06": {"coupling_eV_per_u½Å": 0.022, "coupling_taken_at": "Cu_Ge(-2)", "Sommerfeld_factor_at_300_K": 0.049, "coefficient_at_300_K_cm³_per_s": 2.1e-10, "cross_section_cm²": {"150 K": 3.9e-18, "450 K": 1.5e-17}, "its_activation_energy_near_300_K_eV": 0.03}}, "hole_capture": {"reaction": "Cu_Ge(-2) + h⁺ → Cu_Ge(-1)", "centre": "attractive", "energy_released_eV": {"HSE06": 2.47, "DD-r²SCAN": 3.06, "HISS": 2.76, "r²SCAN": 2.13}, "Marcus's_barrier_eV": {"HSE06": 0.75, "DD-r²SCAN": 1.2, "HISS": 0.84, "r²SCAN": 0.64}, "emitted_light_eV": {"HSE06": 1.62, "DD-r²SCAN": 2.14, "HISS": 1.82, "r²SCAN": 1.38}, "its_width_at_0_K_eV": {"HSE06": 0.58, "DD-r²SCAN": 0.6, "HISS": 0.61, "r²SCAN": 0.55}, "absorbed_light_that_frees_the_carrier_eV": {"HSE06": 3.35, "DD-r²SCAN": 4.01, "HISS": 3.74}, "doubts_on_the_cross_section": "The coupling along the line is very weak, as it is where symmetry forbids it, so other vibrations, or a band just past the edge, may carry the capture. An attractive centre often captures much faster through its hydrogen-like states.", "direct_multiphonon_cross_section_at_300_K_cm²": {"HSE06": "under 1e-24", "DD-r²SCAN": "under 1e-24", "HISS": "under 1e-24", "r²SCAN": 9.3e-24}, "in_HSE06": {"coupling_eV_per_u½Å": 0.0001, "coupling_taken_at": "Cu_Ge(-1)", "Sommerfeld_factor_at_300_K": 28.0}}, "agreement_between_methods": {"the_level_lies": {"in the gap's upper half": "HSE06, DD-r²SCAN, HISS and r²SCAN"}, "the_lower_barrier_on_the_curves_is": {"the electron's": "HSE06, DD-r²SCAN, HISS and r²SCAN"}, "the_electron's_capture_is": {"inverted": "HSE06, DD-r²SCAN and HISS", "not inverted": "r²SCAN"}, "the_hole's_capture_is": {"inverted": "HSE06, DD-r²SCAN, HISS and r²SCAN"}, "range_of_λ_among_the_hybrids_as_percent_of_its_mean": 11}, "atoms_in_HSE06": {"orbital_that_takes_the_carrier": "By Löwdin's projections at x = 0.5 and one k-point, which can make like atoms differ, it has 57% on Cu1 (mostly d), 11% on O5 (mostly p), 11% on O6 (mostly p), 5% on O2 (mostly p) and 5% on O4 (mostly p), and 2% on the half of the atoms that is furthest from the defect.", "bonds_and_near_distances_that_change_most_Å_from_-1_to_-2": ["O5–Cu1 1.956 → 2.056", "O6–Cu1 1.956 → 2.056", "O8–Ge1 1.891 → 1.831", "O7–Ge1 1.891 → 1.831", "O2–Cu1 1.936 → 1.991", "O4–Cu1 1.936 → 1.991"], "columns": "atom | place at x = 0, in Å from the defect's middle | move to x = 1, in Å | moments at x = 0 and 1, in μB | Bader charges likewise", "nearest_atoms": ["Cu1 | 0.00 0.00 0.00 | 0.00 0.00 0.00 | 1.16 0.79 | 1.62 1.36", "O1 | -0.87 0.87 -1.49 | -0.01 0.01 -0.02 | 0.13 0.05 | -1.25 -1.30", "O2 | -0.87 0.87 1.49 | -0.02 0.02 0.04 | 0.13 0.04 | -1.25 -1.31", "O3 | 0.87 -0.87 1.49 | 0.01 -0.01 0.02 | 0.13 0.05 | -1.25 -1.30", "O4 | 0.87 -0.87 -1.49 | 0.02 -0.02 -0.04 | 0.13 0.04 | -1.25 -1.31", "O5 | 1.38 1.38 0.00 | 0.07 0.07 0.00 | 0.10 0.00 | -1.25 -1.29", "O6 | -1.38 -1.38 0.00 | -0.07 -0.07 0.00 | 0.10 0.00 | -1.25 -1.29", "O7 | 3.07 3.07 0.00 | 0.04 0.04 0.00 | 0.01 0.00 | -1.32 -1.33", "O8 | 5.75 5.75 0.00 | -0.04 -0.04 0.00 | 0.01 0.00 | -1.32 -1.33", "Ge1 | 4.41 4.41 0.00 | 0.00 0.00 0.00 | 0.00 0.00 | 2.63 2.63"]}, "curves_in_HSE06": {"columns": "x | Q in u½Å | the cell's energy in eV above its own minimum, of Cu_Ge(-1) | of Cu_Ge(-2). Brackets mark a point that the curve leaves out, as one charge's electrons are changing their state there or before it, and a dash one that wasn't obtained.", "points": ["-2.13 | -2.29 | 2.614 | –", "-1.58 | -1.70 | 1.410 | –", "-1.05 | -1.13 | 0.607 | (2.199)", "-0.51 | -0.55 | 0.143 | 1.233", "0.00 | 0.00 | 0.000 | 0.552", "0.25 | 0.27 | 0.033 | 0.311", "0.50 | 0.54 | 0.133 | 0.138", "0.75 | 0.81 | 0.297 | 0.035", "1.00 | 1.08 | 0.526 | 0.000", "1.50 | 1.62 | 1.178 | 0.140", "2.04 | 2.20 | 2.154 | 0.602", "2.58 | 2.78 | 3.436 | 1.403", "3.15 | 3.39 | (4.714) | 2.604"]}, "host_crystal": {"primitive_cell_Å": ["0.0000 0.0000 2.8701", "4.4116 0.0000 0.0000", "0.0000 4.4116 0.0000"], "supercell_matrix": [[3, 0, 2], [-3, 2, 0], [-3, 0, 2]], "nearest_image_Å": 12.3, "means_over_directions_in_r²SCAN": {"optical_permittivity": 4.02, "static_permittivity": 13.1, "mean_longitudinal_optical_phonon_meV": 91}, "masses_of_one_band_and_valley_in_HSE06": {"electron": {"density_of_states": 0.27, "harmonic_mean": 0.27}, "hole": {"density_of_states": 1.3, "harmonic_mean": 1.3}}}, "run_times": ["HSE06 relaxation and search for lower electronic states in our DFT code, 3 runs (144 atoms): 22 to 34 s each on one H100.", "HSE06 in our DFT code: both charges' relaxations, the points of both curves, and the searches for lower electronic states (144 atoms): 217 s on one H100.", "HSE06 relaxation of the perfect supercell, and band edges in the primitive cell, in our DFT code (144 atoms): 15 s on one H100.", "HSE06 electron–phonon couplings with the band edges in our DFT code (144 atoms): 152 s on one H100.", "DD-r²SCAN in our DFT code: both charges' relaxations, the points of both curves, and the searches for lower electronic states (144 atoms): 257 s on one H100.", "DD-r²SCAN relaxation of the perfect supercell, and band edges in the primitive cell, in our DFT code (144 atoms): 16 s on one H100.", "HISS in our DFT code: both charges' relaxations, the points of both curves, and the searches for lower electronic states (144 atoms): 270 s on one H100.", "HISS relaxation of the perfect supercell, and band edges in the primitive cell, in our DFT code (144 atoms): 26 s on one H100.", "r²SCAN in our DFT code: both charges' relaxations, the points of both curves, and the searches for lower electronic states (144 atoms): 906 s on 32 vCPUs (Intel Xeon 6975P-C).", "r²SCAN relaxation of the perfect supercell, and band edges in the primitive cell, in our DFT code (144 atoms): 33 s on 32 vCPUs (Intel Xeon)."]}